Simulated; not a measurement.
{"material": "amorphous Hf₀.₈Mg₀.₂O₁.₈ on 4H-SiC", "family": "amorphous insulators on GaN and silicon carbide", "design": {"channel": "4H-SiC", "host": "Hf", "guest": "Mg", "share": 0.2, "nitrogen": 0}, "what": "band alignment of amorphous Hf₀.₈Mg₀.₂O₁.₈ on 4H-SiC(0001)", "method": "The line-up is the mean of 10 stacks in r²SCAN, and the insulator's edges are the median of 6 vibrating cells in dielectric-dependent PBE0. All were quenched with the learned potential PET-MAD. The channel's edges are HSE06's, with spin–orbit coupling. The code is our DFT code, but for the channel's lattice and spin–orbit shift and the permittivity, which are VASP's. The interfaces are abrupt, with no interlayer. A stack has a gap if r²SCAN gives it over 0.3 eV at its one k-point. The others are averaged in, and the barriers are unsound if they are the majority. The optical permittivity is from r²SCAN in VASP.", "check_against_measurements": {"summary": "Barriers for holes were compared with 18 photoemission values from three groups, mostly of simple oxides on GaN. A change of insulator within one group's values was 0.63 eV off, against 1.03 eV for predicting no change, but among the metal oxides alone it was hardly better than predicting no change. Barriers for electrons failed the same check (1.6 eV off, no better than no change), and oxynitrides, the interface's own dipole and the other properties are unchecked.", "properties": {"barrier for holes": {"bar": "missed, with an error in a change of 0.63 eV, where 0.5 was allowed and predicting no change gives 1.03", "least_change_taken_as_resolved": "0.65 eV"}}, "failed": {"barrier for electrons": "an error in a change of 1.63 eV, against a bar of 0.50 and 1.60 for predicting no change"}}, "known_limit": "Against 12 measured cases on GaN and SiC, ten of this method's conduction edges were within about 0.8 eV, as often high as low. MgO's was about 3 eV too low, and that of an oxide of Al and Ti 1.5 eV too high. So a change in the barrier for electrons between insulators was no better than predicting none.", "caveats": ["By our own rule, a cell is partly crystallised if its cations' strongest Bragg peak is over half a perfect crystal's. Glassy ones have 0.15 to 0.4 of it, and some lie between.", "The hybrid's gaps of these glasses can miss those of real films by about 2 eV either way. Silica's is 9.9 eV against a measured 8.9 (Afanas'ev and Stesmans, 2000), and MgO's barriers on GaN are 2.3 eV for holes and 0.1 for electrons, against a measured 1.2 and 2.8 (Supardan and colleagues, 2019)."], "against_photoemission": "This very pair wasn't compared. In the check's HfO₂ on 4H-SiC, the insulator's conduction edge over the channel's valence edge is 0.23 eV above one group's measured value, and the barrier for holes is 0.57 eV above one group's measured value. This design may miss by another amount.", "percent_of_stacks_with_a_gap": 100.0, "channel_gap_ev": 3.137, "values": {"electron_barrier_ev": 0.843, "hole_barrier_ev": 2.208, "insulator_gap_ev": 6.188, "density_g_cm3": 8.253, "optical_permittivity": 3.931}, "standard_errors_of_sampling": {"electron_barrier_ev": 0.134, "hole_barrier_ev": 0.128, "insulator_gap_ev": 0.118, "density_g_cm3": 0.106, "optical_permittivity": 0.052}, "partly_crystallised_but_counted_with_the_rest": {"stacks": "3 of 10", "cells_of_the_glass": "1 of 6"}, "definitions": "The barrier for holes is the channel's valence edge less the insulator's, and that for electrons is the insulator's conduction edge less the channel's. By our own rule, the glass's valence edge passes over one filled level for every 20 anions, which in oxides usually puts it 0.2 to 0.7 eV under the highest, and with nitrogen can put it further. Its conduction edge passes over up to as many empty levels that are spread over fewer than ten atoms.", "run_times": ["r²SCAN and HSE06 on the channel's crystal in our DFT code (8 atoms): 8 s on 16 vCPUs (Intel Xeon).", "melt, quench and vibrations of the glass with PET-MAD, 6 runs (98 atoms): 1,162 to 2,651 s each on 4 vCPUs (AMD EPYC, Intel Xeon).", "r²SCAN relaxation of the glass in our DFT code, 6 runs (98 atoms): 187 to 298 s each on 16 vCPUs (AMD EPYC).", "levels of the glass in our DFT code, once with HSE06 and twice with dielectric-dependent PBE0, 6 runs (98 atoms): 358 to 426 s each on 16 vCPUs (AMD EPYC).", "melt and quench of the insulator on the channel with PET-MAD, 10 runs (278 atoms): 808 to 1,559 s each on 16 vCPUs (AMD EPYC, Intel Xeon).", "r²SCAN relaxation of the stack in our DFT code, 10 runs (374 atoms): 238 to 761 s each on 16 vCPUs (AMD EPYC, Intel Xeon)."]}